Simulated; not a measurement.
{"property": "core-level binding energies and their shifts (XPS)", "surface": "diamond(111), with one H on each top C atom", "species": "What this step leaves on the surface.", "step": "Ligand exchange on a hydrogen-ended face, on diamond(111), with one H on each top C atom: Hf(NMe₂)₄ binds at C–H and loses NMe₂ as HNMe₂", "equation": "C–H* + Hf(NMe₂)₄ → C–Hf(NMe₂)₃* + HNMe₂", "notation": "A star marks what is bound to the surface. NMe₂ is dimethylamido.", "molecules": ["Hf(NMe₂)₄, tetrakis(dimethylamido)hafnium (TDMAH)", "HNMe₂, dimethylamine"], "structure_from": "r²SCAN+rVV10 in our DFT code relaxed it, after a search with a learned potential. In that functional the step's energy is +1.16 eV, where a negative one is downhill. That doesn't show that the step occurs, and the product may have lower forms.", "series": ["Core levels after a step on several surfaces: Hf(NMe₂)₄ binds at X–H and loses NMe₂ as HNMe₂, changing the surface", "Core levels after a step on diamond(111), with one H on each top C atom: M(NMe₂)₄ binds at C–H and loses NMe₂ as HNMe₂, changing the central atom M", "Core levels after a step on diamond(111), with one H on each top C atom: HfL₄ binds at C–H and loses L as HL, changing the ligand L"], "slab": "The slab was cut from the bulk crystal, with 3 bilayers and an H-capped back. The lowest bilayer and its H are held. Here its cell has 102 C, 49 H, Hf and 3 N in all, on 0.88 nm², which makes 1.14 of the added species per nm².", "definition": "A binding energy is the energy that takes one electron out of that atom's core shell, with the other electrons relaxed and the nuclei held, as in the main line of an X-ray photoelectron spectrum (XPS). It counts from the clean face's vacuum level, with the substrate's own lines held where they are on the clean face, as spectra are aligned in practice. A measured spectrum counts from the sample's Fermi level, and so lies several eV lower, so it's the distances between the lines here, the substrate's included, that compare with one. A shift is this line less the other, so that a positive one is a higher binding energy. Its initial-state part is the change in the depth of the shell's Kohn–Sham level without a hole, and its final-state part is the rest, which is negative where the hole is better screened. Satellites, multiplets and vibrations are left out.", "method": "Plane-wave PAW DFT in VASP 6.6.1, in r²SCAN, HSE06 and PBEsol, all on that one structure, with a cutoff of 450 eV, real-space projectors, Gaussian smearing of 0.05 eV, a shifted 2×2 mesh, and the Coulomb kernel cut off across the vacuum. The PAW files are C, H, Hf_sv_GW and N_GW. Each energy is the difference of two self-consistent total energies, with and without the hole (ΔSCF). The hole is spherical and has no spin, and the rest of the core is frozen. The runs have no spin. The electron leaves the slab. Our own classical correction turns the thin slab, with a hole in every cell, into a thick solid with one hole. It treats the hole as a charge in a layered dielectric (after Komsa and Pasquarello, Phys. Rev. Lett. 110, 095505, 2013), whose permittivity is the slab's own answer to a field in r²SCAN. With a hole the bands' fillings are held, with few or no empty bands, so VASP's warnings of too few bands and of their order are expected. The energy is minimised until a step gains under 3 meV, or for at most 16 steps (twice, if those still gain over 30), in PBEsol from the ground state's orbitals, and then in each other functional from the last one's. That aims at the state which grows out of the ground state, though where the hole pulls an empty level down, electrons can drift into it. HSE06 took one point of that mesh, plus r²SCAN's change from there to the whole mesh. Charges are Bader's, from critic2, and count the hole's own. They're only a rough guide to a shift, since a hole makes its atom's basin swell, and the border between two atoms of one element moves easily. So a species' gain of Bader electrons overstates what the hole draws from the slab, most of all where its atom is bonded to the surface. A bond here is a distance within about 0.4 Å of the sum of two covalent radii.", "scale": "The calculation gives only differences, so each functional is made to match one measured line of each element, which no shift depends on: Hf 4f7/2 at 14.2 eV from the Fermi level in hafnium (as given by the X-Ray Data Booklet), with HSE06 made to match r²SCAN on HfCl4 gas instead; N 1s at 405.52 eV in NH3 gas (as given by Jana and Herbert, 2023); C 1s at 290.84 eV in CH4 gas (as given by Wang and Chong, 2025). ", "known_errors": "Our lab check was on bare and ended faces of Si, Ge, diamond and SiC, small organic molecules on Si and Ge, and bare III–V faces. r²SCAN missed 31 measured shifts between two lines of one element in one sample by 0.12 eV on average, or 25% of their mean size (HSE06 by 0.12 eV and PBEsol by 0.14 eV), and by 0.6 at most, and had the right sign in 24 of the 25 of 0.2 eV or more. It missed 6 distances between lines of unlike elements by 0.17 eV on average, or 0.06% (HSE06 by 0.16 eV and PBEsol by 0.24 eV), and by 0.3 at most. In a change of those from one species or surface to another it missed by 0.23 eV, or 25% of the changes' mean size. That met our own marks. It had no case like this one, with such a species on this sort of substrate, so these values' errors may be larger. A transition metal's own line in a compound is less sure: r²SCAN missed 6 measured shifts of Ti, Cr, Fe and Co between gases by 0.45 eV on average, or 18% (HSE06 by 0.30 eV). The scale of Hf is set in a metallic crystal, and carries over to other materials less well. On such scales r²SCAN's binding energies of gases were off from measurements by -0.1 to +0.1 eV for Sn, -1.2 to -0.3 eV for Ti, -1.1 to -0.3 eV for Cr, +0.3 to +0.4 eV for Fe and +0.2 to +0.9 eV for Co (at most 0.3%), and no other element was tested. A distance between such a line and another element's has that error too, and shifts between like compounds should be surer. On the molecules by which we chose the PAW files, r²SCAN's shifts differed on average from those of all-electron PySCF, whose whole core relaxes, by 0.04 eV for Hf (2%; 3 molecules; 0.25 eV in the final-state part alone), 0.04 eV for N (1%; 8 molecules; 0.02 eV in the final-state part alone) and 0.05 eV for C (1%; 10 molecules; 0.03 eV in the final-state part alone). In tests on a few insulators and semiconductors, a line moved by 0.03 eV on average and 0.16 at most with the holes twice as far apart, at the same coverage (21 holes, in PBEsol); by 0.03 eV on average and 0.10 at most with a thicker slab (9 holes, in PBEsol); by 0.01 eV on average and 0.08 at most with a finer k-mesh (15 holes, in PBEsol); by 0.03 eV on average and 0.13 at most with a cutoff of 600 eV and exact projectors (9 holes, in r²SCAN). No shift of a surface species from a free molecule was checked against measurements, and such a one also has the error of the face's vacuum level. The lines are for this coverage, and include the field of the species in the other cells. In three PBEsol tests outside metals, a quarter of the coverage moved a line by 0.14 to 0.37 eV, or 14 to 27% of the species' change to the vacuum level. A line also depends on its structure: bonds 0.02 Å shorter moved one molecule's Hf 4f by 0.22 eV.", "substrate": {"about": "Its own lines are of a hole on one atom near the clean slab's middle, which is only 2 Å under its outermost atoms, moved by their initial-state shifts to the mean of that element's atoms there.", "binding_energy_eV": {"C 1s": {"r²SCAN": 288.2, "HSE06": 288.22, "PBEsol": 288.37}}, "electronic_permittivity_in_the_slab's_middle_in_r²SCAN": 6.3, "change_of_the_vacuum_level_from_the_clean_face's_in_r²SCAN_eV": -0.49}, "lines": [{"line": "Hf 4f7/2", "atom": "Hf1", "which_is": "Hf in C6H18HfN3, bonded to 3 N, and to C of the surface", "atoms_like_it_with_itself": 1, "bond_lengths_ang": {"N": [2.03, 2.03, 2.03], "surface C": [2.47]}, "height_over_the_clean_face's_outermost_heavy_atom_ang": 2.6, "doubt": "Its energy was slow to settle, probably as electrons drifted into a level that the hole pulls down. So every functional's value may include some or all of that transfer, and a measured line may be split, or lie higher. ", "binding_energy_eV": {"r²SCAN": 19.97, "HSE06": 19.96, "PBEsol": 19.7}, "shifts": [{"from": "free Hf(NMe2)4's Hf bonded to 4 N", "eV": {"r²SCAN": -0.23, "HSE06": -0.23, "PBEsol": -0.22}, "initial-state_part_in_r²SCAN_eV": 0.99, "final-state_part_in_r²SCAN_eV": -1.22}], "in_r²SCAN": {"bader_charge_without_and_with_the_hole_e": [2.27, 2.18], "species'_gain_of_bader_electrons_with_the_hole": 0.37, "correction_for_the_hole's_images_already_included_eV": 3.35}}, {"line": "N 1s", "atom": "N2", "which_is": "N in C6H18HfN3, bonded to 2 C and Hf", "atoms_like_it_with_itself": 3, "bond_lengths_ang": {"C": [1.45, 1.45], "Hf": [2.03]}, "height_over_the_clean_face's_outermost_heavy_atom_ang": 3.4, "binding_energy_eV": {"r²SCAN": 402.51, "HSE06": 402.54, "PBEsol": 402.69}, "shifts": [{"from": "free Hf(NMe2)4's N bonded to 2 C and Hf", "eV": {"r²SCAN": -0.45, "HSE06": -0.46, "PBEsol": -0.44}, "initial-state_part_in_r²SCAN_eV": 0.69, "final-state_part_in_r²SCAN_eV": -1.14}], "in_r²SCAN": {"bader_charge_without_and_with_the_hole_e": [-1.3, -1.2], "species'_gain_of_bader_electrons_with_the_hole": 0.2, "correction_for_the_hole's_images_already_included_eV": 3.42}}, {"line": "C 1s", "atom": "C3", "which_is": "C in C6H18HfN3, bonded to 3 H and N", "atoms_like_it_with_itself": 6, "bond_lengths_ang": {"H": [1.09, 1.1, 1.1], "N": [1.45]}, "height_over_the_clean_face's_outermost_heavy_atom_ang": 4.1, "binding_energy_eV": {"r²SCAN": 290.3, "HSE06": 290.33, "PBEsol": 290.28}, "shifts": [{"from": "the substrate's own line", "eV": {"r²SCAN": 2.11, "HSE06": 2.1, "PBEsol": 1.91}, "initial-state_part_in_r²SCAN_eV": 0.91, "final-state_part_in_r²SCAN_eV": 1.2}, {"from": "free Hf(NMe2)4's C bonded to 3 H and N (the mean of 8 such atoms, at 290.92 eV in r²SCAN, which lie from 290.85 to 290.98)", "eV": {"r²SCAN": -0.61, "HSE06": -0.61, "PBEsol": -0.61}, "initial-state_part_in_r²SCAN_eV": 0.47, "final-state_part_in_r²SCAN_eV": -1.08}], "in_r²SCAN": {"bader_charge_without_and_with_the_hole_e": [0.38, -0.76], "species'_gain_of_bader_electrons_with_the_hole": 0.16, "range_of_the_like_atoms'_initial-state_shifts_from_this_one_eV": [0.0, 0.1], "correction_for_the_hole's_images_already_included_eV": 3.55}}, {"line": "C 1s", "atom": "C4", "which_is": "surface C bonded to 3 C, and to Hf of the species", "atoms_like_it_with_itself": 1, "bond_lengths_ang": {"C": [1.55, 1.55, 1.55], "species Hf": [2.47]}, "height_over_the_clean_face's_outermost_heavy_atom_ang": 0.1, "binding_energy_eV": {"r²SCAN": 286.91, "HSE06": 287.0, "PBEsol": 287.15}, "shifts": [{"from": "the substrate's own line", "eV": {"r²SCAN": -1.29, "HSE06": -1.22, "PBEsol": -1.23}, "initial-state_part_in_r²SCAN_eV": -0.97, "final-state_part_in_r²SCAN_eV": -0.32}], "in_r²SCAN": {"bader_charge_without_and_with_the_hole_e": [-0.4, -1.08], "correction_for_the_hole's_images_already_included_eV": 3.0}}], "agreement_of_the_functionals": {"shifts_whose_sign_they_agree_on": 5, "shifts_whose_sign_they_disagree_on": 0, "their_mean_span": "0.06 eV, or 7% of the shifts' mean size"}, "clean_face's_top_atoms'_binding_energies_in_r²SCAN_eV": ["C bonded to H and 3 C, 0.0 Å deep: 288.34", "C bonded to 4 C, 0.5 Å deep: 288.39"], "structure": {"about": "In Å, with z along the outward normal. The atoms with lines are numbered, and the rest of the species and the slab's nearest atoms follow.", "cell_ang": [[10.062, 0.0, 0.0], [-5.031, 8.714, 0.0], [0.0, 0.0, 21.0]], "atoms": ["Hf1 0.00 0.00 0.00", "N2 1.82 0.34 0.83", "C3 0.19 -2.72 1.54", "C4 0.00 0.00 -2.47", "N -0.61 -1.75 0.83", "C -2.00 -2.18 0.83", "H 0.19 -3.70 1.03", "H 1.23 -2.39 1.63", "H -0.19 -2.89 2.56", "H -2.63 -1.50 0.26", "H -2.40 -2.24 1.86", "H -2.11 -3.18 0.38", "C 2.89 -0.64 0.83", "C 2.26 1.53 1.54", "H 2.62 -1.53 0.26", "H 3.14 -0.96 1.85", "H 3.81 -0.23 0.38", "H 1.45 2.25 1.64", "H 2.60 1.28 2.56", "H 3.10 2.02 1.03", "C -0.89 2.82 0.83", "N -1.21 1.41 0.83", "C -2.45 1.19 1.55", "H 0.01 3.03 0.25", "H -1.70 3.42 0.39", "H -0.73 3.20 1.85", "H -2.68 0.13 1.64", "H -2.39 1.61 2.57", "H -3.29 1.68 1.05", "C 0.00 -1.44 -3.03", "C -1.25 0.72 -3.03", "C 1.25 0.72 -3.03", "H 0.00 4.37 -1.47", "H 3.79 -2.19 -1.47", "H -3.78 -2.19 -1.47", "H -2.51 -4.36 -1.47", "H 5.04 0.00 -1.47", "H -2.52 4.36 -1.47", "H 2.54 0.01 -1.47", "H -1.25 -2.21 -1.47", "H -1.28 2.19 -1.47", "H 1.28 2.20 -1.46", "H -2.54 0.01 -1.46", "H 1.27 -2.20 -1.46", "C 2.52 0.00 -2.57", "C 1.26 2.18 -2.57", "C -1.26 -2.18 -2.57", "C -2.52 0.00 -2.57", "C 1.26 -2.18 -2.57", "C -1.26 2.18 -2.57", "C 1.26 0.72 -4.59", "C 0.00 -1.45 -4.59", "C -1.25 0.72 -4.59"]}, "run_times": ["the ground state of a slab in VASP, in PBEsol and then r²SCAN, with its answer to a field (155 atoms): 450 s on 16 vCPUs (Intel Xeon).", "the ground state of a slab in VASP, in PBEsol and then r²SCAN and then HSE06 (155 atoms): 1,022 s on 16 vCPUs (AMD EPYC).", "a core hole of a slab in VASP, in PBEsol and then r²SCAN, 4 runs (155 atoms): 249 to 338 s each on 16 vCPUs (Intel Xeon).", "a core hole of a slab in VASP, in PBEsol and then r²SCAN and then HSE06, 4 runs (155 atoms): 551 to 770 s each on 16 vCPUs (AMD EPYC, Intel Xeon)."]}